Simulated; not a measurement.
{"formula": "Be2(BO3)Br", "space_group": "R-3c", "property": "spin–orbit splittings at the band edges", "method": {"name": "r²SCAN with spin–orbit coupling", "program": "dft", "known_error": "In our tests on 11 semiconductors with no atom heavier than tellurium, r²SCAN's split-off energies were typically 5% under the measured ones (in Carrier and Wei, arXiv:cond-mat/0403409), while its gaps are usually too narrow, and its spin splittings have had only one test against measurement (Sakano et al., arXiv:1205.3005)."}, "notes": ["The bands, and so the gap, were made self-consistent with spin–orbit coupling, with no atom moved.", "The crystal has an inversion, which with time reversal keeps every level twofold, so no band's spins are split.", "The remaining notes are on the crystal's structure and ground state.", "The gap in r²SCAN is typically 20 to 30% too narrow, by our tests."], "structure": {"cell": {"a": 4.438, "c": 33.021}, "sites": [["Be", "12c", 0, 0, 0.0698], ["B", "6a", 0, 0, 0.25], ["O", "18e", 0.309, 0, 0.25], ["Br", "6b", 0, 0, 0]], "relaxed_in": "r²SCAN", "starting_structure": "a calculated one, made by putting other elements into a structure from the Materials Project or the Crystallography Open Database and relaxing it with the learned potential PET-OMat"}, "values": {"r²SCAN_gap_without_the_coupling_eV": 5.59, "r²SCAN_gap_with_the_coupling_eV": 5.43, "valence_top_at": "Γ", "conduction_bottom_at": "Γ", "valence_spin_splitting_meV": 0, "valence_spin_splitting_coefficient_α_eV_Å": 0, "conduction_spin_splitting_meV": 0, "conduction_spin_splitting_coefficient_α_eV_Å": 0}, "ground_state": {"method": "r²SCAN", "program": "dft", "energy_above_hull_meV_per_atom": 0, "magnetic_order": "none"}, "notes_on_the_results": {"notes": ["Without the coupling, neither edge is a threefold level that lies clear of the other bands, so no split-off energy is given."]}, "run_times": {"this_property": ["r²SCAN+SOC single point with band energies (14 atoms, 50 k-points, with a search for the band edges over many further k-points): 9 s on 16 vCPUs (Intel Xeon)."]}}